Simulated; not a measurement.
{"formula": "Ba2In4Sn3Ge", "space_group": "P-4m2", "property": "band gap", "method": {"name": "HSE06, without phonons or spin–orbit coupling", "program": "dft", "known_error": "In our tests HSE06 closed several narrow gaps, of up to 0.3 eV, and an optical one of 0.75 eV. A zero can also be false where the real crystal has a lower symmetry."}, "notes": ["The remaining notes are on the crystal's structure and ground state.", "r²SCAN puts grey tin, the reference for Sn, about 0.1 eV per atom too far below white tin, the metal (against the real difference in Mehl et al., arXiv:2010.07168). So a metal's formation energy can be about 0.1 eV too high for each Sn atom, as our fit to measured intermetallics also finds, with a wide scatter. That changes its energy above the hull only where elemental Sn is a competing phase."], "structure": {"cell": {"a": 5.286, "c": 10.95}, "sites": [["Ba", "2g", 0, 0.5, 0.2618], ["In", "1a", 0, 0, 0], ["In", "1b", 0.5, 0.5, 0], ["In", "2g", 0, 0.5, 0.6105], ["Sn", "1c", 0.5, 0.5, 0.5], ["Sn", "2g", 0, 0.5, 0.8721], ["Ge", "1d", 0, 0, 0.5]], "relaxed_in": "r²SCAN", "starting_structure": "a calculated one from the Alexandria database"}, "values": {"band_gap_eV": 0.0, "band_gap_with_spin_orbit_eV": null}, "ground_state": {"method": "r²SCAN", "program": "dft", "energy_above_hull_meV_per_atom": 42, "band_gap_eV": 0.0, "band_gap_with_spin_orbit_eV": 0.0, "magnetic_order": "none"}, "notes_on_the_results": {"notes": ["HSE06 with spin–orbit coupling wasn't run, since so plain a metal would have no gap with it either."]}, "run_times": {"this_property": ["HSE06 single point with band energies (10 atoms, 75 k-points, bands at 9 k-points): 48 s on 16 vCPUs (AMD EPYC)."]}}